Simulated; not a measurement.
{"formula": "La11V12O36", "space_group": "P1", "property": "magnetic ground state among collinear orders", "method": {"name": "r²SCAN+U (U = 1 eV on V)", "program": "dft", "known_error": "On oxides and halides with a U in our tests, it told rightly whether a magnet has a net moment or is an antiferromagnet in 158 of 184, missed measured ordered moments by 0.3 μB on average, and gave an order to 10 of 11 that really have none. Its competing phases and elements may have used one too. Put on one zero, their energies agreed within 0.13 meV per atom in nine of ten, but about one magnetic run in fifty ended in another state."}, "notes": ["The moments are spins alone, and a site's is that within a sphere whose radius is about 0.4 of its atom's shortest bond.", "A label such as V1 counts that element's sites, in the structure's order.", "In our tests on oxides, the gap in r²SCAN with a U missed measured ones by 0.5 eV on average, and was about as often too wide as too narrow."], "caution": "Some of these results are doubtful; see the notes after them.", "structure": {"cell": {"a": 7.846, "b": 9.544, "c": 10.988, "alpha": 73.77, "beta": 90.43, "gamma": 65.93}, "sites": [["La", "1a", 0, 0, 0], ["La", "1a", 0.0145, 0.987, 0.5165], ["La", "1a", 0.1577, 0.6688, 0.336], ["La", "1a", 0.3232, 0.3419, 0.6681], ["La", "1a", 0.3514, 0.328, 0.1791], ["La", "1a", 0.4929, 0.9961, 0.0047], ["La", "1a", 0.51, 0.99, 0.5182], ["La", "1a", 0.6641, 0.6681, 0.3332], ["La", "1a", 0.6892, 0.6513, 0.8475], ["La", "1a", 0.8295, 0.335, 0.6707], ["La", "1a", 0.8472, 0.321, 0.1816], ["V", "1a", 0.0867, 0.3301, 0.4233], ["V", "1a", 0.0962, 0.3304, 0.9228], ["V", "1a", 0.256, 0.9945, 0.2599], ["V", "1a", 0.2573, 0.9824, 0.7596], ["V", "1a", 0.4183, 0.6624, 0.5973], ["V", "1a", 0.42, 0.6592, 0.0887], ["V", "1a", 0.5842, 0.3316, 0.9248], ["V", "1a", 0.5874, 0.3286, 0.4277], ["V", "1a", 0.7536, 0.995, 0.2596], ["V", "1a", 0.7589, 0.9898, 0.7623], ["V", "1a", 0.9204, 0.6632, 0.5955], ["V", "1a", 0.9279, 0.6648, 0.0838], ["O", "1a", -0.0096, 1.0157, 0.2841], ["O", "1a", -0.0062, 0.5032, 0.7649], ["O", "1a", 0.1699, 0.1374, 0.0802], ["O", "1a", 0.1848, 0.6444, 0.5674], ["O", "1a", 0.1952, 0.1858, 0.3177], ["O", "1a", 0.1955, 0.6153, 0.1139], ["O", "1a", 0.1954, 0.1792, 0.8187], ["O", "1a", 0.2173, 0.1394, 0.5853], ["O", "1a", 0.2997, 0.8679, 0.9396], ["O", "1a", 0.3138, 0.8224, 0.6941], ["O", "1a", 0.307, 0.3794, 0.4168], ["O", "1a", 0.3236, 0.8033, 0.1999], ["O", "1a", 0.3271, 0.3271, 0.9432], ["O", "1a", 0.3359, 0.8526, 0.4391], ["O", "1a", 0.5182, 0.4656, 0.7455], ["O", "1a", 0.5201, 0.9722, 0.2356], ["O", "1a", 0.5281, 0.9492, 0.7743], ["O", "1a", 0.5433, 0.5142, 0.4899], ["O", "1a", 0.5404, 0.5081, 0.9932], ["O", "1a", 0.5535, 0.4679, 0.2502], ["O", "1a", 0.6225, 0.1874, 0.6056], ["O", "1a", 0.6265, 0.1469, 0.3626], ["O", "1a", 0.6522, 0.7025, 0.0847], ["O", "1a", 0.6605, 0.1349, 0.8689], ["O", "1a", 0.6553, 0.6827, 0.6154], ["O", "1a", 0.6684, 0.185, 0.1045], ["O", "1a", 0.8375, 0.8064, 0.4151], ["O", "1a", 0.8407, 0.858, 0.6487], ["O", "1a", 0.8563, 0.3085, 0.9092], ["O", "1a", 0.8687, 0.2772, 0.4351], ["O", "1a", 0.8703, 0.8027, 0.9258], ["O", "1a", 0.8814, 0.8416, 0.1567], ["O", "1a", 0.9596, 0.5215, 0.2591], ["O", "1a", 0.9797, 0.472, 0.0271], ["O", "1a", 0.9816, 0.04, 0.7484], ["O", "1a", 0.978, 0.4787, 0.5245]], "relaxed_in": "r²SCAN+U (U = 1 eV on V)", "starting_structure": "a calculated one from the Materials Project"}, "values": {"magnetic_order": "antiferromagnetic", "kind_of_order_is_decided_in_this_method": true, "net_moment_μB_per_formula_unit": 0.0, "site_moments_μB": {"V1": [1.43, -1.43], "V2": [0.83, -0.83], "V3": [1.46, -1.46], "V4": [0.9, -0.9], "V5": [1.35, -1.35], "V6": [1.46, -1.46], "V7": [1.4, -1.4], "V8": [1.48, -1.48], "V9": [1.44, -1.44], "V10": [1.4, -1.4], "V11": [1.43, -1.43], "V12": [0.88, -0.88], "O10": [0.09, -0.09], "O13": [0.07, -0.07], "O31": [0.09, -0.09]}, "list_of_orders": [{"order": "the ground state's order (spins opposed in all of the V11–V2 pairs at 3.83 Å, all of the V12–V6 pairs at 3.83 Å, none of the V4–V6 pairs at 3.84 Å, all of the V12–V2 pairs at 3.85 Å, none of the V8–V9 pairs at 3.90 Å, all of the V3–V9 pairs at 3.91 Å and none of the V10–V7 pairs at 3.92 Å)", "energy_meV_per_magnetic_atom": -7.8}, {"order": "spins opposed in none of the V11–V2 pairs at 3.83 Å, none of the V12–V6 pairs at 3.83 Å, all of the V4–V6 pairs at 3.84 Å, none of the V12–V2 pairs at 3.85 Å, all of the V8–V9 pairs at 3.90 Å, none of the V3–V9 pairs at 3.91 Å and none of the V10–V7 pairs at 3.92 Å", "energy_meV_per_magnetic_atom": -4.4}, {"order": "spins opposed in none of the V11–V2 pairs at 3.83 Å, none of the V12–V6 pairs at 3.83 Å, none of the V4–V6 pairs at 3.84 Å, none of the V12–V2 pairs at 3.85 Å, none of the V8–V9 pairs at 3.90 Å, all of the V3–V9 pairs at 3.91 Å and all of the V10–V7 pairs at 3.92 Å", "energy_meV_per_magnetic_atom": -2.9}, {"order": "parallel spins", "energy_meV_per_magnetic_atom": 0}]}, "ground_state": {"method": "r²SCAN+U", "program": "dft", "energy_above_hull_meV_per_atom": 12}, "notes_on_the_results": {"notes": ["By their coarse meshes of k-points, the list's energies can be several meV off.", "Spins are parallel out to 3.82 Å, and opposed in all of the V12–V6 pairs at 3.84 Å and in all of the V12–V2 pairs at 3.85 Å. The pairs that O bridges at over 140° are V–O–V at 3.75 to 4.01 Å (151 to 172°), 39% opposed.", "This is the lowest state found from 54 collinear starts. The list's distances and energies, per V, are from rougher runs with fewer k-points, on the structure relaxed from parallel spins. With the two compared states relaxed and with the full k-points, this state lies 9.7 meV per V below parallel spins. The list leaves out further states, from −2.7 up.", "The electrons with a U may settle in several states, and this is the lowest that a search found in this cell."]}}